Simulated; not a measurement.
{"material": "amorphous Lu₀.₇Zr₀.₃O₁.₆₅ on monolayer MoSe₂", "family": "amorphous insulators on monolayer channels", "design": {"channel": "MoSe2", "host": "Lu", "guest": "Zr", "share": 0.3, "nitrogen": 0}, "what": "one periodic stack of amorphous Lu₀.₇Zr₀.₃O₁.₆₅ and monolayer MoSe₂, with two interfaces", "formula": "Lu30Mo12Zr13H8O75Se24", "method": "A stack is periodic, with one perfect trigonal prismatic sheet of 12 formula units between the two faces of a film of the insulator. The film was melted and quenched alone by the learned potential PET-MAD, with every mass set to 25 u, and four hydrogens on each face, which extra anions balance (two H₂O in an oxide). Restraints kept it within 21 Å, the anions apart, and each hydrogen on an anion near its face. That potential, with D3's dispersion, laid the sheet on the film and set the stack's height. Then r²SCAN+rVV10 relaxed its atoms for up to about eight steps at Γ, and r²SCAN at one other k-point lined up the sheet and the film's middle by the potentials at their atoms. The insulator's edges are medians over 6 cells of the glass alone, which PET-MAD quenched and r²SCAN relaxed. They are from PBE0 with 1/ε∞ of exact exchange, in one snapshot of PET-MAD's zero-point and 300 K vibrations. The sheet is cut from the 2H crystal, as r²SCAN+rVV10 relaxes that. Its edges are the free sheet's in HSE06, each moved as spin–orbit coupling moves r²SCAN's. The code is our DFT code, but for the crystal, the spin–orbit shifts and the glass's ε∞, which are VASP's.", "check_against_measurements": {"summary": "This method failed its check, against 20 barriers for holes by photoemission on MoS₂ and WS₂ of one or more layers. A change of insulator was 1.31 eV off (root mean square), where 0.5 was allowed and predicting no change gives 1.28. The values were 1.0 eV off, and the worst, one each of TiO₂ and ZnO, 2.5 eV. Three changes of channel on silica were 0.95 eV off, against 0.57. Six conduction edges by internal photoemission were from 0.4 eV too low to 1.4 eV too high. These figures are from before hydrogen was tethered to the anions in the melt. The channel's gap, which the barrier for electrons subtracts, is unchecked, as are the density, the permittivity and the bonds.", "properties": {}}, "caveats": ["The barriers rest on the dipoles of the film's faces, which the potential and the assumed amount of hydrogen set, and the standard errors leave that out. The potential feels no long-range field, and nothing keeps a film unpolarised. So a stack's barriers are for the film's middle, between faces whose own can differ by 2 eV. An insulator that is grown on a sheet may meet it quite differently, and its screening of the sheet's gap isn't included.", "A stack has a gap if r²SCAN gives it over 0.3 eV at its one k-point. The others are averaged in, and the mean is unsound if they are the majority.", "By our own rule, a cell is partly crystallised if its cations' strongest Bragg peak is over half a perfect crystal's. Glassy ones have 0.15 to 0.4 of it, and some lie between.", "The hybrid's gaps of these glasses can miss those of real films by about 2 eV either way. Silica's is 9.9 eV against a measured 8.9 (Afanas'ev and Stesmans, 2000).", "The quick quench leaves defects in some films, such as molecules of water, or silicon with under four anions."], "this_stack": {"electron_barrier_ev": 2.162, "hole_barrier_ev": 1.863, "r2scan_gap_at_one_k_point_ev": 1.971}, "mean_of_all_stacks": {"electron_barrier_ev": 2.535, "hole_barrier_ev": 1.491, "percent_with_a_gap": 100.0}, "partly_crystallised": false, "strongest_bragg_peak_of_the_cations": 0.342, "closest_pair_across_without_hydrogen": {"atoms": "Se–O", "angstrom": 2.83}, "hydrogens_on_no_anion": 0, "quench_ps": 15.0, "structure_from_learned_potential": {"lattice_angstrom": [[11.46, 0.0, 0.0], [-5.73, 9.924, 0.0], [0.0, 0.0, 23.395]], "sites_fractional": [["Mo", 0.1806, 0.7009, 0.0671], ["Se", 0.8458, 0.3659, 0.9966], ["Se", 0.8478, 0.3679, 0.1383], ["Mo", 0.3495, 0.035, 0.0676], ["Se", 0.013, 0.6996, 0.9965], ["Se", 0.0126, 0.6987, 0.1375], ["Mo", 0.1813, 0.2039, 0.0668], ["Se", 0.8467, 0.8656, 0.9974], ["Se", 0.8485, 0.868, 0.1381], ["Mo", 0.3471, 0.5345, 0.0672], ["Se", 0.0137, 0.2012, 0.9968], ["Se", 0.0125, 0.2011, 0.1369], ["Mo", 0.5134, 0.8677, 0.0681], ["Se", 0.1809, 0.5344, 0.9961], ["Se", 0.1797, 0.5347, 0.1375], ["Mo", 0.5143, 0.3683, 0.068], ["Se", 0.1806, 0.034, 0.9974], ["Se", 0.1813, 0.0368, 0.136], ["Mo", 0.6805, 0.7, 0.0682], ["Se", 0.3486, 0.3684, 0.996], ["Se", 0.3464, 0.3689, 0.1379], ["Mo", 0.8465, 0.0333, 0.0672], ["Se", 0.5146, 0.7015, 0.9972], ["Se", 0.513, 0.7007, 0.1382], ["Mo", 0.6805, 0.2006, 0.0683], ["Se", 0.3482, 0.8681, 0.9967], ["Se", 0.3458, 0.8673, 0.1387], ["Mo", 0.8459, 0.5328, 0.0672], ["Se", 0.5158, 0.2022, 0.9975], ["Se", 0.5139, 0.2015, 0.1389], ["Mo", 0.0129, 0.8654, 0.0677], ["Se", 0.6795, 0.534, 0.9968], ["Se", 0.6812, 0.5344, 0.1388], ["Mo", 0.0137, 0.3682, 0.067], ["Se", 0.679, 0.0338, 0.9975], ["Se", 0.6811, 0.0335, 0.1387], ["O", 0.5762, 0.4956, 0.5296], ["O", 0.2243, 0.0253, 0.6162], ["O", 0.1733, 0.9829, 0.3466], ["Lu", 0.9134, 0.5991, 0.6185], ["O", 0.4471, 0.1859, 0.5357], ["Lu", 0.3795, 0.9743, 0.5896], ["O", 0.98, 0.257, 0.7634], ["Lu", 0.8635, 0.1966, 0.3813], ["Zr", 0.0699, 0.7875, 0.3124], ["O", 0.1467, 0.9574, 0.736], ["O", 0.1628, 0.0083, 0.4671], ["Lu", 0.5792, 0.0842, 0.4721], ["O", 0.3706, 0.5072, 0.3737], ["O", 0.882, 0.2674, 0.5348], ["O", 0.2291, 0.5447, 0.2814], ["Lu", 0.2362, 0.6645, 0.5225], ["Zr", 0.3193, 0.6448, 0.663], ["Lu", 0.7614, 0.2343, 0.611], ["Lu", 0.2582, 0.3736, 0.3004], ["Lu", 0.4339, 0.8956, 0.7687], ["O", 0.0208, 0.189, 0.4443], ["O", 0.6296, 0.424, 0.3796], ["Lu", 0.0197, 0.7886, 0.4966], ["Lu", 0.2678, 0.9259, 0.4194], ["O", 0.4272, 0.0997, 0.7679], ["Lu", 0.5199, 0.3369, 0.4592], ["O", 0.6576, 0.1299, 0.3442], ["O", 0.5453, 0.8079, 0.3296], ["Lu", 0.6061, 0.8947, 0.6145], ["O", 0.4626, 0.6615, 0.4945], ["O", 0.6981, 0.538, 0.6566], ["O", 0.0116, 0.8664, 0.8665], ["O", 0.9438, 0.724, 0.6955], ["O", 0.8996, 0.8956, 0.467], ["O", 0.7032, 0.0782, 0.6764], ["O", 0.3391, 0.9041, 0.685], ["O", 0.2308, 0.5732, 0.4392], ["O", 0.7458, 0.0732, 0.4487], ["O", 0.0737, 0.7362, 0.4123], ["O", 0.1204, 0.8771, 0.2399], ["Lu", 0.7124, 0.7207, 0.4946], ["O", 0.6379, 0.3662, 0.7899], ["Lu", 0.8747, 0.0587, 0.5104], ["O", 0.4196, 0.305, 0.2784], ["O", 0.9201, 0.4298, 0.4135], ["O", 0.2143, 0.4382, 0.6903], ["O", 0.679, 0.2967, 0.4718], ["Lu", 0.7743, 0.5427, 0.7454], ["O", 0.5928, 0.0479, 0.5652], ["O", 0.9454, 0.7825, 0.5818], ["O", 0.2484, 0.8453, 0.8099], ["O", 0.4876, 0.6165, 0.6221], ["O", 0.3606, 0.4355, 0.8136], ["O", 0.2029, 0.1572, 0.8179], ["O", 0.0784, 0.1436, 0.685], ["Lu", 0.0132, 0.4317, 0.7165], ["Zr", 0.1345, 0.2986, 0.6195], ["Lu", 0.464, 0.6314, 0.7834], ["O", 0.9546, 0.2766, 0.6477], ["O", 0.8254, 0.6101, 0.4744], ["Zr", 0.879, 0.0932, 0.708], ["O", 0.6447, 0.6318, 0.7591], ["O", 0.1451, 0.1844, 0.2546], ["Zr", 0.4499, 0.6883, 0.408], ["O", 0.2276, 0.2393, 0.3735], ["O", 0.2659, 0.8004, 0.3351], ["Lu", 0.1897, 0.2917, 0.7617], ["O", 0.4302, 0.0583, 0.2839], ["Lu", 0.1148, 0.5596, 0.3594], ["Lu", 0.4313, 0.2896, 0.8146], ["Zr", 0.4802, 0.9407, 0.3325], ["Lu", 0.2544, 0.0737, 0.2647], ["O", 0.4487, 0.136, 0.4097], ["Lu", 0.0114, 0.9224, 0.6523], ["Zr", 0.1869, 0.9791, 0.8283], ["O", 0.5308, 0.8061, 0.8315], ["O", 0.8241, 0.9605, 0.7723], ["Zr", 0.7456, 0.8264, 0.337], ["Zr", 0.7169, 0.9674, 0.8332], ["O", 0.714, 0.8729, 0.5485], ["Lu", 0.8377, 0.5702, 0.3865], ["O", 0.2213, 0.4879, 0.5737], ["Zr", 0.4075, 0.5051, 0.5502], ["O", 0.9676, 0.584, 0.3133], ["O", 0.449, 0.8884, 0.419], ["O", 0.7155, 0.7617, 0.2572], ["O", 0.8731, 0.0222, 0.3467], ["O", 0.0567, 0.1379, 0.5669], ["O", 0.7638, 0.4091, 0.5775], ["Lu", 0.2421, 0.1455, 0.5372], ["Lu", 0.668, 0.7032, 0.6764], ["O", 0.8511, 0.0385, 0.896], ["O", 0.2902, 0.6681, 0.7481], ["Lu", 0.1399, 0.7593, 0.7294], ["Zr", 0.8685, 0.4191, 0.4987], ["Lu", 0.5618, 0.3651, 0.6044], ["Zr", 0.1982, 0.3574, 0.4253], ["O", 0.8908, 0.7742, 0.347], ["O", 0.3326, 0.3254, 0.601], ["O", 0.8125, 0.3866, 0.6954], ["O", 0.2637, 0.8644, 0.5129], ["O", 0.9819, 0.5696, 0.7788], ["O", 0.1108, 0.6141, 0.6596], ["O", 0.0812, 0.3563, 0.3536], ["Zr", 0.3262, 0.103, 0.697], ["Lu", 0.0469, 0.0334, 0.3983], ["O", 0.8166, 0.9126, 0.6586], ["Lu", 0.6388, 0.2136, 0.7389], ["O", 0.5224, 0.1891, 0.6558], ["O", 0.3618, 0.2789, 0.7252], ["O", 0.322, 0.342, 0.4861], ["O", 0.6423, 0.0696, 0.796], ["O", 0.642, 0.7172, 0.4093], ["O", 0.3599, 0.1122, 0.8784], ["O", 0.0269, 0.5986, 0.5357], ["O", 0.3819, 0.78, 0.594], ["Lu", 0.5508, 0.2418, 0.3341], ["O", 0.5181, 0.7745, 0.7012], ["H", 0.6413, 0.7471, 0.2332], ["H", 0.0579, 0.1484, 0.2373], ["H", 0.2679, 0.6166, 0.2541], ["H", 0.4663, 0.3473, 0.2434], ["H", 0.419, 0.081, 0.8916], ["H", 0.0112, 0.579, 0.8179], ["H", 0.9357, 0.0408, 0.8914], ["H", 0.9747, 0.8131, 0.9003]]}, "structure_after_r2scan": {"lattice_angstrom": [[11.46, 0.0, 0.0], [-5.73, 9.924, 0.0], [0.0, 0.0, 23.395]], "sites_fractional": [["Mo", 0.1723, 0.7206, 0.0696], ["Se", 0.8383, 0.3856, 0.9988], ["Se", 0.8397, 0.3874, 0.1416], ["Mo", 0.3404, 0.0538, 0.0697], ["Se", 0.0044, 0.7192, 0.999], ["Se", 0.0039, 0.7174, 0.1406], ["Mo", 0.1731, 0.2224, 0.07], ["Se", 0.8391, 0.8852, 0.0002], ["Se", 0.8415, 0.8881, 0.1419], ["Mo", 0.3389, 0.5542, 0.0702], ["Se", 0.0058, 0.2208, 0.9993], ["Se", 0.0056, 0.2211, 0.1409], ["Mo", 0.5054, 0.8873, 0.0705], ["Se", 0.1727, 0.5537, 0.9987], ["Se", 0.1717, 0.5547, 0.1408], ["Mo", 0.5054, 0.3876, 0.0706], ["Se", 0.1726, 0.0541, 0.9991], ["Se", 0.1742, 0.0556, 0.1392], ["Mo", 0.6732, 0.7205, 0.0714], ["Se", 0.3396, 0.388, 0.9989], ["Se", 0.3383, 0.3883, 0.1417], ["Mo", 0.8396, 0.0532, 0.0702], ["Se", 0.5072, 0.7211, 0.9997], ["Se", 0.5049, 0.7206, 0.1416], ["Mo", 0.6732, 0.2203, 0.0708], ["Se", 0.3398, 0.8874, 0.9985], ["Se", 0.3379, 0.8862, 0.1412], ["Mo", 0.8376, 0.5518, 0.0697], ["Se", 0.5079, 0.222, 0.9997], ["Se", 0.5062, 0.2204, 0.1414], ["Mo", 0.0059, 0.8859, 0.0705], ["Se", 0.6713, 0.5541, 0.9994], ["Se", 0.6728, 0.5529, 0.1419], ["Mo", 0.0056, 0.3875, 0.07], ["Se", 0.6724, 0.0534, 0.9996], ["Se", 0.6729, 0.053, 0.1417], ["O", 0.5776, 0.4887, 0.5284], ["O", 0.2268, 0.0199, 0.6149], ["O", 0.176, 0.9785, 0.346], ["Lu", 0.9167, 0.5917, 0.6169], ["O", 0.449, 0.1784, 0.534], ["Lu", 0.3818, 0.9687, 0.5887], ["O", 0.985, 0.253, 0.763], ["Lu", 0.8658, 0.1916, 0.3799], ["Zr", 0.0734, 0.7828, 0.3113], ["O", 0.1494, 0.9507, 0.7348], ["O", 0.1638, 0.0007, 0.4661], ["Lu", 0.5814, 0.0785, 0.4719], ["O", 0.3738, 0.5015, 0.3732], ["O", 0.8849, 0.2631, 0.5338], ["O", 0.2331, 0.5419, 0.2816], ["Lu", 0.2375, 0.6576, 0.5218], ["Zr", 0.3215, 0.6357, 0.6611], ["Lu", 0.7652, 0.2295, 0.61], ["Lu", 0.2608, 0.3699, 0.3003], ["Lu", 0.4367, 0.889, 0.7668], ["O", 0.0229, 0.1839, 0.4436], ["O", 0.6311, 0.419, 0.3783], ["Lu", 0.0207, 0.7825, 0.4951], ["Lu", 0.2712, 0.92, 0.4184], ["O", 0.4291, 0.0937, 0.7669], ["Lu", 0.5215, 0.3312, 0.4578], ["O", 0.6618, 0.1249, 0.3421], ["O", 0.547, 0.8028, 0.3282], ["Lu", 0.6082, 0.8902, 0.6142], ["O", 0.4655, 0.6555, 0.4934], ["O", 0.6992, 0.5296, 0.6553], ["O", 0.0222, 0.8708, 0.8687], ["O", 0.9464, 0.7175, 0.6938], ["O", 0.9005, 0.8896, 0.4656], ["O", 0.7054, 0.0725, 0.6764], ["O", 0.3414, 0.9002, 0.6838], ["O", 0.233, 0.5674, 0.4382], ["O", 0.7488, 0.0692, 0.448], ["O", 0.076, 0.7298, 0.4103], ["O", 0.125, 0.8758, 0.2389], ["Lu", 0.7128, 0.7139, 0.494], ["O", 0.6426, 0.3597, 0.788], ["Lu", 0.8776, 0.0518, 0.5096], ["O", 0.4195, 0.3016, 0.2772], ["O", 0.9209, 0.424, 0.4117], ["O", 0.2169, 0.4309, 0.6895], ["O", 0.6808, 0.2907, 0.4699], ["Lu", 0.7758, 0.5359, 0.7431], ["O", 0.596, 0.043, 0.5649], ["O", 0.9455, 0.7752, 0.5804], ["O", 0.2517, 0.8389, 0.8085], ["O", 0.4891, 0.6082, 0.621], ["O", 0.365, 0.4302, 0.8121], ["O", 0.2086, 0.1525, 0.8169], ["O", 0.0822, 0.1371, 0.6844], ["Lu", 0.0154, 0.4247, 0.7152], ["Zr", 0.1374, 0.2909, 0.6189], ["Lu", 0.4664, 0.6261, 0.7816], ["O", 0.9566, 0.2679, 0.6471], ["O", 0.8264, 0.6044, 0.4725], ["Zr", 0.8824, 0.0877, 0.7076], ["O", 0.6474, 0.6259, 0.7568], ["O", 0.14, 0.1787, 0.2557], ["Zr", 0.4514, 0.6831, 0.4071], ["O", 0.2301, 0.2337, 0.3729], ["O", 0.2693, 0.7954, 0.3332], ["Lu", 0.193, 0.2858, 0.7608], ["O", 0.432, 0.0547, 0.2828], ["Lu", 0.115, 0.5542, 0.3588], ["Lu", 0.437, 0.2853, 0.8125], ["Zr", 0.4825, 0.9356, 0.3307], ["Lu", 0.256, 0.0718, 0.2655], ["O", 0.4518, 0.1302, 0.4081], ["Lu", 0.0138, 0.9159, 0.6509], ["Zr", 0.1943, 0.9758, 0.8268], ["O", 0.533, 0.801, 0.8301], ["O", 0.8299, 0.9596, 0.7736], ["Zr", 0.7476, 0.8209, 0.3365], ["Zr", 0.7184, 0.9636, 0.8331], ["O", 0.7175, 0.8667, 0.5491], ["Lu", 0.839, 0.5652, 0.3847], ["O", 0.2245, 0.483, 0.5739], ["Zr", 0.4091, 0.4986, 0.549], ["O", 0.9704, 0.5806, 0.3111], ["O", 0.4526, 0.8841, 0.4172], ["O", 0.7086, 0.7457, 0.2574], ["O", 0.877, 0.0177, 0.3449], ["O", 0.0586, 0.1304, 0.5661], ["O", 0.7645, 0.4024, 0.5756], ["Lu", 0.2445, 0.1393, 0.5356], ["Lu", 0.6712, 0.6967, 0.6738], ["O", 0.8435, 0.0434, 0.8993], ["O", 0.2928, 0.6614, 0.7463], ["Lu", 0.1427, 0.7527, 0.728], ["Zr", 0.8694, 0.4128, 0.4971], ["Lu", 0.5617, 0.3576, 0.6034], ["Zr", 0.2004, 0.3522, 0.4246], ["O", 0.8932, 0.7699, 0.3456], ["O", 0.3344, 0.3187, 0.5994], ["O", 0.8145, 0.3797, 0.693], ["O", 0.2676, 0.8586, 0.5113], ["O", 0.983, 0.5635, 0.7769], ["O", 0.1125, 0.6066, 0.6583], ["O", 0.0834, 0.351, 0.3526], ["Zr", 0.3275, 0.096, 0.6956], ["Lu", 0.0491, 0.0281, 0.3975], ["O", 0.8209, 0.9086, 0.6591], ["Lu", 0.6402, 0.2058, 0.7366], ["O", 0.5233, 0.1817, 0.6542], ["O", 0.3657, 0.2734, 0.7235], ["O", 0.3229, 0.3352, 0.4852], ["O", 0.6437, 0.0638, 0.795], ["O", 0.6444, 0.7151, 0.4086], ["O", 0.3678, 0.1091, 0.8778], ["O", 0.0282, 0.5926, 0.5343], ["O", 0.384, 0.7738, 0.5932], ["Lu", 0.5552, 0.2361, 0.3332], ["O", 0.5208, 0.7683, 0.6995], ["H", 0.6248, 0.7273, 0.2401], ["H", 0.0432, 0.132, 0.2537], ["H", 0.2849, 0.6234, 0.2602], ["H", 0.473, 0.3489, 0.2442], ["H", 0.4307, 0.0796, 0.8873], ["H", 0.008, 0.5659, 0.8164], ["H", 0.9312, 0.0516, 0.8951], ["H", 0.9871, 0.7992, 0.8963]]}, "definitions": "The barrier for holes is the channel's valence edge less the insulator's, and that for electrons is the insulator's conduction edge less the channel's. By our own rule, the glass's valence edge passes over one filled level for every 20 anions, which in oxides usually puts it 0.2 to 0.7 eV under the highest, and with nitrogen can put it further. Its conduction edge passes over up to as many empty levels that are spread over fewer than ten atoms.", "run_times": ["r²SCAN and HSE06 on the channel in our DFT code, 2 runs (3 to 12 atoms): 10 to 58 s each on 16 vCPUs (AMD EPYC).", "melt, quench and vibrations of the glass with PET-MAD, 6 runs (98 atoms): 1,719 to 1,880 s each on 4 vCPUs (AMD EPYC).", "r²SCAN relaxation of the glass in our DFT code, 6 runs (98 atoms): 248 to 1,108 s each on 16 vCPUs (AMD EPYC, Intel Xeon).", "levels of the glass in our DFT code, once with HSE06 and twice with dielectric-dependent PBE0, 6 runs (98 atoms): 368 to 1,515 s each on 16 vCPUs (AMD EPYC, Intel Xeon).", "melt and quench of the film with PET-MAD, 16 runs (126 atoms): 690 to 2,438 s each on 4 vCPUs (AMD EPYC, Intel Xeon).", "relaxation of the sheet on the film with PET-MAD and D3, 16 runs (162 atoms): 338 to 727 s each on 4 vCPUs (AMD EPYC).", "r²SCAN+rVV10 relaxation of the stack in our DFT code, 16 runs (162 atoms): 112 to 568 s each on 16 vCPUs (AMD EPYC, Intel Xeon)."]}